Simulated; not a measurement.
{"series": "Capture at the levels of v_Si–Li_i in silicon", "what_changes": "the charge", "about": "These values are gathered from the members' own records, and the series may have further members that aren't given here. A pair of members is compared in the methods that have both. The methods disagree on it if two put it in opposite orders, each by more than any stated margin, and it's otherwise too close to tell if one is within that margin. Signs are counted likewise. A percentage is null where the mean size is within the margin. Agreement between methods doesn't show that they're right.", "quantities": [{"quantity": "the level above the valence band, in eV", "methods_and_checks": ["DFT, in supercells of 120 to 224 sites, with the screened hybrid HSE06, r²SCAN with 1/ε∞ of exact exchange (DD-r²SCAN), the middle-range hybrid HISS and plain r²SCAN. Each has its own band edges and its own curves, along the line between the two charges' minima. A small v is a vacancy. HSE06's levels passed their lab check, missing 55 measured ones, mostly in Si, Ge and GaN, by 0.13 eV on average (10% of the gap), while HISS's and r²SCAN's failed it. HSE06's differences within a host missed by 0.14 eV, nearly their own mean size, its only three in oxides were about 0.4 eV too shallow, and no gate oxide or silicon nitride was checked."], "members": [{"member": "(+1/0)", "note": "Its own record has further notes. It's outside the gap in r²SCAN.", "HSE06": 0.16, "DD-r²SCAN": 0.16, "HISS": 0.31, "r²SCAN": 0.0}, {"member": "(0/-1)", "note": "Its own record has further notes.", "HSE06": 0.69, "DD-r²SCAN": 0.69, "HISS": 0.9, "r²SCAN": 0.5}, {"member": "(-1/-2)", "note": "Its own record has further notes. It's outside the gap in r²SCAN.", "HSE06": 0.99, "HISS": 1.24, "r²SCAN": 0.79}]}, {"quantity": "the mean of the two charges' relaxation energies, in eV", "methods_and_checks": ["DFT, in supercells of 120 to 224 sites, with the screened hybrid HSE06, r²SCAN with 1/ε∞ of exact exchange (DD-r²SCAN), the middle-range hybrid HISS and plain r²SCAN. Each has its own band edges and its own curves, along the line between the two charges' minima. A small v is a vacancy. These missed their lab check: 20 in HSE06, mostly in GaN, were too large by 0.17 eV on average (53% of their mean), as an offset and not a factor, though changes within a host were good to 28%."], "members": [{"member": "(+1/0)", "note": "Its own record has further notes. r²SCAN's rests on an extended curve.", "HSE06": 0.18, "DD-r²SCAN": 0.14, "HISS": 0.16, "r²SCAN": 0.13}, {"member": "(0/-1)", "note": "Its own record has further notes.", "HSE06": 0.17, "DD-r²SCAN": 0.17, "HISS": 0.21, "r²SCAN": 0.11}, {"member": "(-1/-2)", "note": "Its own record has further notes.", "HSE06": 0.17, "DD-r²SCAN": 0.16, "HISS": 0.2, "r²SCAN": 0.11}], "agreement": {"margin": 0.03, "all methods": {"on_each_member's_sign": {"agree": 3, "disagree": 0}, "on_each_pair's_order": {"agree": 0, "disagree": 0, "too_close_to_tell": 3}}, "DD-r²SCAN against HSE06": {"on_each_member's_sign": {"agree": 3, "disagree": 0}, "on_each_pair's_order": {"agree": 0, "disagree": 0, "too_close_to_tell": 3}, "mean_difference": -0.0167, "mean_absolute_difference_as_percent_of_the_mean_size": 9.6, "mean_absolute_difference_in_changes_between_members_as_percent_of_their_mean_size": null}, "HISS against HSE06": {"on_each_member's_sign": {"agree": 3, "disagree": 0}, "on_each_pair's_order": {"agree": 0, "disagree": 0, "too_close_to_tell": 3}, "mean_difference": 0.0167, "mean_absolute_difference_as_percent_of_the_mean_size": 17.3, "mean_absolute_difference_in_changes_between_members_as_percent_of_their_mean_size": null}, "r²SCAN against HSE06": {"on_each_member's_sign": {"agree": 3, "disagree": 0}, "on_each_pair's_order": {"agree": 0, "disagree": 0, "too_close_to_tell": 3}, "mean_difference": -0.0567, "mean_absolute_difference_as_percent_of_the_mean_size": 32.7, "mean_absolute_difference_in_changes_between_members_as_percent_of_their_mean_size": null}}}, {"quantity": "the classical barrier to capturing an electron, in eV, where the level is in the gap and the curves give one under 2.5", "methods_and_checks": ["DFT, in supercells of 120 to 224 sites, with the screened hybrid HSE06, r²SCAN with 1/ε∞ of exact exchange (DD-r²SCAN), the middle-range hybrid HISS and plain r²SCAN. Each has its own band edges and its own curves, along the line between the two charges' minima. A small v is a vacancy. These missed their lab check: half of 16 in HSE06 were 0.12 to 2.3 eV where the measured activation energy is under 0.09, so a high one doesn't show that the real capture is slow."], "members": [{"member": "(+1/0)", "note": "Its own record has further notes. HSE06's is not found, as the level stops moving."}, {"member": "(0/-1)", "note": "Its own record has further notes. HSE06's, DD-r²SCAN's, HISS's and r²SCAN's rest on an extended curve.", "HSE06": 0.09, "HISS": 0.08}, {"member": "(-1/-2)", "note": "Its own record has further notes.", "HSE06": 0.0, "DD-r²SCAN": 0.0, "HISS": 0.0}]}, {"quantity": "the classical barrier to capturing a hole, in eV, where the level is in the gap and the curves give one under 2.5", "methods_and_checks": ["DFT, in supercells of 120 to 224 sites, with the screened hybrid HSE06, r²SCAN with 1/ε∞ of exact exchange (DD-r²SCAN), the middle-range hybrid HISS and plain r²SCAN. Each has its own band edges and its own curves, along the line between the two charges' minima. A small v is a vacancy. These missed their lab check: half of 16 in HSE06 were 0.12 to 2.3 eV where the measured activation energy is under 0.09, so a high one doesn't show that the real capture is slow."], "members": [{"member": "(+1/0)", "note": "Its own record has further notes. DD-r²SCAN's rests on an extended curve.", "HSE06": 0.0, "DD-r²SCAN": 0.0, "HISS": 0.06}, {"member": "(0/-1)", "note": "Its own record has further notes. HSE06's, DD-r²SCAN's, HISS's and r²SCAN's rest on an extended curve."}, {"member": "(-1/-2)", "note": "Its own record has further notes. HSE06's, DD-r²SCAN's and HISS's rest on an extended curve."}]}]}